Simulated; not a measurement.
{"film": "Ni", "face": "Ni(111)", "precursor": "NiCl2", "co_reactants": ["O2", "H2"], "about": "A calculated cycle of thermal atomic layer deposition (ALD), in growth on one face of the film itself, so it says nothing of nucleation on another material. Its values are calculated, and use a measurement only where they say so. The precursor and the process may never have been tried, and volatility wasn't calculated. * marks an adsorbed species, (g) a gas and (s) a solid. Formulas show which atoms are joined, and no multiple bonds.", "caveat": "In rev-vdW-DF2's tests of this slab with Cl, CO and an adatom, a finer k-mesh than the energies' moved an energy of adsorption by up to 0.01 eV (0.8%), a wider cell (where the site was the same) by 0.007 eV (0.4%), and more held layers by 0.01 eV (0.6%), where the percentages are of those energies' mean size. r²SCAN+rVV10 makes the clean slab a stronger magnet than rev-vdW-DF2 does (0.81 μB an atom against 0.65), and can stand apart on it: counted from CH₄ and H₂, it puts a C atom 0.48 eV higher, against at most 0.13 on the pure metals without spin.", "series": ["Thermal ALD on Ni(111) with O2 and then H2, in which the metal's precursor changes", "Thermal ALD on Ni(111) from NiCl2, in which the co-reactant changes", "Thermal ALD from NiCl2 and O2 and then H2, in which the film or its face changes"], "conditions": "NiCl2 at 10 Pa for 2 s, then O2 at 100 Pa for 10 s, then H2 at 100 Pa for 10 s, each followed by 5 s in vacuum. Single NiCl2 units are in equilibrium with larger molecules, which are taken to land as such units with no barrier.", "method": {"slab": "The slab was cut from the crystal at rev-vdW-DF2's lattice (a = 3.497 Å), and is 6.1 Å thick, with its lowest 50% of atoms held. It's a magnet in rev-vdW-DF2, with up to 0.7 μB on an atom, and the learned potentials that proposed its structures take no spin.", "dft": "Plane-wave PAW DFT in our DFT code. Each adsorbed fragment and each step was calculated alone on a slab about 11 to 14 Å wide. Learned potentials proposed poses and paths, and rev-vdW-DF2 gave the structures and the adsorbates' harmonic vibrations. r²SCAN+rVV10, optB88-vdW and RPBE are single points on those. optB88-vdW is close kin to rev-vdW-DF2, so their agreement shows little. RPBE has no dispersion, and can leave a molecule unbound on those structures, which acts as a false barrier to its landing, so its kinetics means little for bulky precursors.", "network": "The steps were listed by rule: the loss of each ligand, the scissions of small fragments, chosen transfers of H and of ligands, and the ways to volatile products. A step outside that list may be faster. A metal complex or silane that any of our cycles doses is taken only in the pose in which it lands, even where a step makes it on the face. Some have a form that is lower by 0.2 to about 2 eV, so such a step can be far too slow.", "rates": "Harmonic transition-state theory, on the adsorbates' own modes less a saddle's lowest, with those under 50 cm⁻¹ raised to that, and ideal gases with their full entropy. There's no tunnelling, and equivalent paths count once. Diffusion and a molecule's landing in its adsorbed state are assumed to have no barrier. An atom joins or leaves a solid, with no barrier, as a bare adatom. On a flat face a lone one usually lies well above the solid, so the last ligand may leave more easily at a real step or island. A metal atom can also do so with one of the face's O, as at a kink, and in a further run with one halogen. Either can give etching, which may or may not be real. Where DFT's layers of a compound film's own elements, or of Al or Zn, gather into islands, atoms also pass straight between those and the solids, which can speed etching as well as growth, though a step's values are a lone adatom's. Other atoms first have to leave theirs.", "simulation": "Our own mean-field rate equations, with 15 sites a nm² and nothing fitted to measurements, ran from the clean face for up to 100 cycles. Residues can go on building up for thousands, so even a growth that isn't marked as still changing may later fall, or stop. By-products never return, one with a metal, Si or B but no C or H leaves no faster than its vapour pressure in that functional allows (where it isn't also a reactant, and the calculated solids and 100 Pa of O2 can make it up; RPBE's is often many powers of ten above the others', and can give false etching), and the face keeps its structure. In a cycle, residues stay on top and block the face, and a solid that their chemical potentials favour is only noted. The precursor was also run by itself, on the steps that all its cycles on this face share, and once more with its metal's carbides, nitrides, oxides and phosphides free to grow and one atomic layer of the film within reach. Any carbon of its own can also become graphite, with no barrier, in a third such run, and in no other. In those three its own O, and its N except on a nitride, are crowded as its other fragments are. No other solid has a surface of its own, so the model can miss the growth of an oxide that ends a real window. The cycles ended sooner only where they repeated exactly, or were very slow to integrate. Any others are marked as still changing if their deposit varied by over 5% plus 0.005 atoms a nm² in the last 30, unless they swing. A swing's mean can depend on the time steps. Bare foreign adatoms that are under 1e-20 a site name no solid, unless the face also holds islands of them, or bare carbon chains.", "crowding": "A fragment's binding weakens as in DFT's layers of it, or of one with the same two or more atoms other than H, and steeply beyond the densest, which a small cell can make too sharp for a large ligand. Any other, and NH3, is raised by the layer's spreading pressure times its van der Waals footprint, and if it's volatile by at most its binding. Any attraction in DFT's layers is left out, unless single atoms gather into islands. A gas with a calculated vapour pressure counts as volatile above 1e-4 Pa, a sharp switch that can itself start or stop the growth. Only this cycle's own layers lend their curves, so another cycle on this face may crowd the same fragment differently. A molecule that may lie on top of the layer takes almost no room, so one that evaporates slowly can pile up past a layer. A metal complex's saddle is raised as its reactants are, and any other by the mean of its two sides. There are no hydrogen bonds between unlike species, so NH3 and H2O are hindered too much. In 5678 of our rev-vdW-DF2 calculations of a fragment or a saddle in a layer of another, made after this rule was chosen, the mean rise was 0.52 eV, and 0.80 eV by this rule, whose mean error was 0.50 eV (77% of the rises' mean size). 40% of those layers were of O, CO, Cl or F, and 75% on pure metals. A full layer can jam, since a step's products need their whole size in it, which can give a false lack of growth. Growth can be very sensitive to those sizes: making one residue 7% smaller cut one cycle's a hundredfold, and giving fragments that differ only in H their own sizes, in place of one, moved some onsets by over 200 K, in several functionals alike. The model also assumes that H crowds only H, that bare metal atoms crowd only each other, that a co-reactant's own O, N, halogen, Si, B, Al or Zn species crowd only each other (but for O beside a halide or oxide precursor), and that all the rest crowd each other. In DFT's layers those groups do crowd each other. The assumption stands in for a real layer's defects and for reactions on top of it, so the groups' amounts can add up to more than a real face holds. One further run has a single group."}, "checks_against_measurements": ["This model missed our pass mark against published processes (70% of each outcome right, and temperatures within 50 K, better than guessing their median and 75% in order). So did an earlier version, whose cases guided its changes. It ran at its own doses, on flat faces, and is fitted to no case, but wasn't built blind to any. Growth counted, self-limited or not, at any temperature that the paper tried, unless one foreign solid stayed favoured. The figures are rev-vdW-DF2's. Its new cases are too few for a pass. Of 6 processes that grew the metal, it grew it in 3, but all of those are just old cases with one more dose. In 6 that grew an oxide or a nitride, it grew no metal, but nothing else either. For 7 precursors, its temperatures of decomposition were a mean 219 K from the published ones (42% of the absolute temperature; +162 K with its sign), or 120 K (23%; +40 K) if their carbon can become graphite, against 85 K for guessing their median. Many of the published ones are only upper bounds, and one is disputed. On the old cases, which are no test of the changes, it grew the metal in 19 of the 24 that did (RPBE in 4, and rev-vdW-DF2 in 2 if every adsorbate crowds every other), and wrongly in 3 of the 11 that didn't. It was off by 78 K (16%; +58 K) in 18 lowest reported temperatures of growth, against 47 K for guessing, and by 267 K (50%; +255 K) in 8 of decomposition, or 126 K (24%; +37 K) with graphite, against 86 K. Temperatures outside 50 to 650 °C count as those ends, and without graphite 9 of the 15 precursors didn't decompose below 650 °C. Most of the processes that grew the metal burn the ligands of Ru, Rh or Ir, and none confirms the model's growth from a chloride, or of a silicide or an aluminide.", "The model also missed our pass mark on published processes for Co, Cu, Ni, Pt, W and four nitrides, with no silicide or aluminide among them. They were listed beforehand, but the model was then changed after runs on closely related cycles, and a few weren't calculated. In rev-vdW-DF2 it grew the metal in 13 of 15 that did (7 if every adsorbate crowds every other, and 4 in RPBE), though two of those were only a Cu precursor's own decomposition. The count stayed at 13 until more of nitrogen's steps were added, which made it 14, but that came after these results had been seen, so the gain is no test. It grew the metal in just 2 of 12 more that had been set aside as poorer tests. It grew a conducting nitride in 2 of 10 that did, and only from 450 °C. Of 28 that gave an oxide, another nitride or nothing, it wrongly grew the conductor in 11 (4 with that crowding), and nothing in 14. With O₂ or O₃ as the only co-reactant, all 12 processes of Co, Cu, Ni and W really gave oxides, but it gave the metal in 7. It was off by a mean 122 K (23% of the absolute temperature; +89 K with its sign) in 11 lowest reported temperatures of growth, most of all on the nitrides, against 79 K for guessing their median. In 11 temperatures of decomposition, many only bounds and none on Cu or Ni, it was off by 264 K (51%; +264 K), or 135 K (26%; +84 K) with graphite, against 66 K. Those figures count as 650 °C the 2 that didn't grow below that, and the 7 that didn't decompose (1 with graphite).", "Against the tabulated enthalpies of 26 whole reactions of 12 precursors (halides, carbonyls and RuO₄), for each molecule of precursor, the mean absolute error was 1.57 eV (47% of the mean size) in rev-vdW-DF2, 1.59 (47%) in r²SCAN+rVV10, 1.94 (57%) in optB88-vdW and 1.76 (52%) in RPBE. Every one was too far uphill in every method, so the methods' spread doesn't show this error. VASP repeated three of them in all but RPBE, and was a further 0.05 to 0.36 eV uphill (2% to 13% of the error). In rev-vdW-DF2, 93 differences between them of over 0.3 eV (5.1 on average) were 15% off, and 95% had the right sign. So rev-vdW-DF2 missed our pass mark (0.5 eV and 15%). For 3 that burn two precursors' ligands, the mean absolute error was 5.53 eV (8.9% of the mean size) in rev-vdW-DF2, 4.46 (7.1%) in r²SCAN+rVV10, 5.67 (9.1%) in optB88-vdW and 4.88 (7.8%) in RPBE. So rev-vdW-DF2 missed our pass mark (the same).", "Against 15 barriers of small molecules on Ru, Rh, Ir and NiAl, derived from measurements (three are those of functionals that match molecular beams, one of them RPBE), the mean absolute error was 0.41 eV (46% of the mean size) in rev-vdW-DF2, 0.50 (55%) in r²SCAN+rVV10, 0.35 (39%) in optB88-vdW and 0.16 (18%) in RPBE. On average rev-vdW-DF2 put the 7 from the gas 0.56 eV (77%) too low, the 5 splittings on the surface 0.29 eV (31%) too low and the 3 recombinations 0.28 eV (22%) too high. In rev-vdW-DF2, 29 differences between them of over 0.2 eV (0.87 on average) were 58% off, and 86% had the right sign. So rev-vdW-DF2 missed our pass mark (0.2 eV and 25%, with differences under 50% off and 85% right in sign). RPBE met it. Trends between faces are barely tested. No measured case had a halogen, a precursor or a large ligand, or was on Mo or a silicide.", "Against 9 binding energies of H, O and small molecules on Ru, Rh and Ir, derived from measurements, the mean absolute error was 0.33 eV (29% of the mean size) in rev-vdW-DF2, 0.49 (43%) in r²SCAN+rVV10, 0.33 (29%) in optB88-vdW and 0.29 (25%) in RPBE. In rev-vdW-DF2, all of them were too strong. RPBE's error is mostly that of NH₃ and two alkanes, which it binds too weakly or not at all. In rev-vdW-DF2, 7 differences between them of over 0.2 eV (0.61 on average) were 25% off, and 100% had the right sign. So rev-vdW-DF2 missed our pass mark (0.2 eV and 25%, with differences under 50% off and 85% right in sign). Trends between faces are barely tested. No measured case had a halogen, a precursor or a large ligand, or was on Mo or a compound."], "this_network": {"fragments": 13, "steps": {"with a saddle": 10, "with an estimated top": 3, "dropped, since a fragment of theirs falls apart by itself": 2}, "layers": 4}, "how_steps_are_given": "Each functional's list is the reaction energy and the barrier (electronic, in eV), and log10 of the rate constant per second at 200, 300 and 400 °C. All are for the bare face, and count from reactants that lie apart, so crowding changes them. A rate is the constant times each reactant's coverage, and a landing's is for one site at its dose's pressure. The bonds and the prefactor are rev-vdW-DF2's, and the prefactor goes with the electronic barrier at 300 °C. The lists of fastest steps rank only scissions, chosen transfers and desorption, and not additions or most other reverse steps, which may be faster.", "cycle": {"simulation": "rev-vdW-DF2's at 225 °C", "outcome": "self-limited growth", "its last cycle's balance for each Ni atom, to two figures, without traces but with side reactions, which an endless supply of gas can make huge": "0.28 [NiCl2]2(g) + 0.45 NiCl2(g) + 2.3 H2(g) + 1.1 O2(g) → Ni(s) + Cl2(g) + 2.3 H2O(g)", "doubt": "For its gases to leave at 225 °C, the model's crowding has to weaken their binding: Cl2's by at least 2.7 eV. On a real face they may stay, or react in another way.", "route": "One closed route along that cycle's net flows, for one unit of Ni. Others run beside it, so its net reaction needn't be the balance. By rev-vdW-DF2's free energies, about 1e-4 Pa of each by-product would stop it, and the model lets none build up. On balance this route takes up no O2 and H2.", "net": {"reaction": "1/2 [NiCl2]2(g) → Ni(s) + Cl2(g)", "electronic energy, and free energy at 200, 300 and 400 °C with each gas at 1 bar, in eV": {"rev-vdW-DF2": [0.83, 0.7, 0.68, 0.66], "r²SCAN+rVV10": [1.28, 1.25, 1.23], "optB88-vdW": [0.93, 0.8, 0.78, 0.75], "RPBE": [1.18, 1.05, 1.03, 1.01]}, "by_other_methods": {"about": "Enthalpy at 298 K, partly from measurement. The gases and the solid's free atoms are in each method, in Gaussians, with rev-vdW-DF2's vibrations. The atoms condense by their elements' measured enthalpies of sublimation (CRC Handbook, 2000), and a compound forms from its elements in rev-vdW-DF2. It has no spin–orbit coupling, whose lowering of a heavy atom would put deposition further downhill. No rate or simulation uses it. Against the tabulated enthalpies of 12 reductions of gaseous halides and oxides by H₂, the mean absolute error was 0.46 eV (20% of the mean size) in ωB97M-V, 0.55 (23%) in ωB97M(2) and 0.35 (15%) in CCSD(T). So ωB97M-V missed our pass mark (0.5 eV and 15%). On the 26 reactions by which the slabs' methods were checked, the mean absolute error was 0.72 eV (21% of the mean size) in ωB97M-V, 0.85 (25%) in ωB97M(2) and 0.32 (9.4%) in CCSD(T). On the 3 that burn ligands, the mean absolute error was 1.68 eV (2.7% of the mean size) in ωB97M-V, 1.68 (2.7%) in ωB97M(2) and 0.32 (2.1%) in CCSD(T) (on the 1 that gave a value). No scored case had Rh or Ir. The double hybrid ωB97M(2) can break down on Ni and Co complexes: it gives 4.0 eV for Ni(CO)4 → Ni + 4 CO, over twice CCSD(T)'s 1.9. No scored case had Co.", "enthalpy_at_25_°C_eV": {"ωB97M-V": 1.36, "ωB97M(2)": 1.63}}}, "doses": [{"dose": "NiCl2", "sum": "1/2 [NiCl2]2(g) → Ni(s) + 2 Cl*", "steps": [{"step": "[NiCl2]2(g) → 2 NiCl2*", "times": "1/2", "rev-vdW-DF2": [-5.27, 0.0, 3.5, 2.4, 1.1], "r²SCAN+rVV10": [0.0], "optB88-vdW": [-5.24, 0.0, 3.4, 2.2, 0.9], "RPBE": [-3.0, 0.0, 0.0, -1.1, -2.0]}, {"step": "NiCl2* → NiCl* + Cl*", "rev-vdW-DF2": [0.14, 0.32, 9.3, 9.8, 10.3], "r²SCAN+rVV10": [0.07, 0.27, 9.8, 10.3, 10.6], "optB88-vdW": [0.14, 0.32, 9.3, 9.9, 10.3], "RPBE": [0.12, 0.31, 9.4, 10.0, 10.4], "bonds_at_the_saddle": "Ni–Cl 2.81 Å", "log10_prefactor": 12.7}, {"step": "NiCl* → Ni* + Cl*", "rev-vdW-DF2": [0.01, 0.23, 9.9, 10.4, 10.7], "r²SCAN+rVV10": [-0.02, 0.14, 10.9, 11.2, 11.4], "optB88-vdW": [0.05, 0.28, 9.5, 10.0, 10.4], "RPBE": [0.12, 0.37, 8.5, 9.1, 9.6], "bonds_at_the_saddle": "Ni–Cl 2.77 Å", "log10_prefactor": 12.4}, {"step": "Ni* → Ni(s)", "reaction_energy_eV": {"rev-vdW-DF2": -1.17, "r²SCAN+rVV10": -1.26, "optB88-vdW": -1.11, "RPBE": -1.05}}]}, {"dose": "O2", "sum": "2 Cl* → Cl2(g)", "steps": [{"step": "2 Cl* → Cl2(g)", "note": "No minimum was found for Cl2*, whose pieces stand for it.", "rev-vdW-DF2": [4.49, 4.49, -31.2, -23.0, -17.3], "r²SCAN+rVV10": [5.29, 5.29, -39.7, -30.1, -23.3], "optB88-vdW": [4.47, 4.47, -31.0, -22.8, -17.1], "RPBE": [3.5, 3.5, -20.7, -14.3, -9.9], "log10_prefactor": 16.5}]}]}, "competing_reactions": {"fastest_steps_of_each_reactant_and_ligand": {"NiCl2*": [{"step": "NiCl2* → NiCl* + Cl*", "values": "as above"}, {"step": "NiCl2* + H* → NiCl* + HCl*", "note": "Its top is the highest of several saddles.", "rev-vdW-DF2": [1.83, 1.87, -5.4, -1.8, 0.7], "r²SCAN+rVV10": [2.04, 2.1, -7.9, -3.9, -1.1], "optB88-vdW": [1.77, 1.78, -4.5, -1.0], "RPBE": [1.53, 1.53, -1.3, 1.8, 3.9], "bonds_at_the_saddle": "Ni–Cl 3.53 Å, Cl–H 1.30 Å", "log10_prefactor": 14.6}, {"step": "NiCl2* → NiCl2(g)", "rev-vdW-DF2": [3.18, 3.18, -16.5, -10.7, -6.7], "r²SCAN+rVV10": [3.24, 3.24, -17.1, -11.3, -7.2], "optB88-vdW": [3.14, 3.14, -16.1, -10.4, -6.4], "RPBE": [1.83, 1.83, -2.2, 1.1, 3.3], "log10_prefactor": 17.2}], "O2*": [{"step": "O2* → 2 O*", "rev-vdW-DF2": [-3.28, 0.04, 12.4, 12.4, 12.5], "r²SCAN+rVV10": [-3.46, 0.01, 12.7, 12.7, 12.7], "optB88-vdW": [-3.27, 0.04, 12.3, 12.4, 12.4], "RPBE": [-3.09, 0.07, 12.0, 12.1, 12.2], "bonds_at_the_saddle": "O–O 1.51 Å", "log10_prefactor": 12.7}, {"step": "O2* → O2(g)", "rev-vdW-DF2": [1.67, 1.67, -0.8, 2.2, 4.2], "r²SCAN+rVV10": [1.82, 1.82, -2.5, 0.8, 3.1], "optB88-vdW": [1.73, 1.73, 1.7, 3.8], "RPBE": [0.91, 0.91, 7.3, 8.9, 10.0], "log10_prefactor": 16.9}], "H2*": [{"step": "H2* → 2 H*", "rev-vdW-DF2": [-0.82, 0.07, 13.0, 13.1, 13.1], "r²SCAN+rVV10": [-0.85, 0.07, 13.0, 13.1, 13.1], "optB88-vdW": [-0.79, 0.1, 12.8, 12.9, 12.9], "RPBE": [-0.76, 0.09, 12.9, 13.0, 13.0], "bonds_at_the_saddle": "H–H 1.13 Å", "log10_prefactor": 13.7}, {"step": "H2* → H2(g)", "rev-vdW-DF2": [0.26, 0.26, 11.8, 12.2, 12.4], "r²SCAN+rVV10": [0.35, 0.35, 10.9, 11.4, 11.7], "optB88-vdW": [0.2, 0.2, 12.5, 12.7, 12.9], "RPBE": [0.0, 0.0, 13.0, 13.1, 13.1], "log10_prefactor": 14.4}]}, "the_precursor_alone": {"about": "One dose and purge of the precursor on the clean face at 400 °C, in rev-vdW-DF2's simulation.", "gases_given_off_less_taken_up_per_nm2": {"NiCl2(g)": -6.2, "Cl2(g)": 2.3, "[NiCl2]2(g)": -0.019}, "left_on_each_nm2": {"Cl*": 7.7}, "doubt": "For its gases to leave at 400 °C, the model's crowding has to weaken their binding: Cl2's by at least 2.2 eV. On a real face they may stay, or react in another way.", "one_of_its_routes": "NiCl2(g) → Ni(s) + 2 Cl*", "steps": [{"step": "NiCl2(g) → NiCl2*", "rev-vdW-DF2": [-3.18, 0.0, 3.4, 3.8, 3.8], "r²SCAN+rVV10": [-3.24, 0.0, 3.2, 3.8, 3.8], "optB88-vdW": [-3.14, 0.0, 3.5, 3.8, 3.8], "RPBE": [-1.83, 0.0, 3.9, 3.8, 3.8]}, {"step": "NiCl2* → NiCl* + Cl*", "values": "as above"}, {"step": "NiCl* → Ni* + Cl*", "values": "as above"}, {"step": "Ni* → Ni(s)", "values": "as above"}]}, "by_thermodynamics": {"about": "Each reactant's most favourable overall reaction by itself or with the film, whatever its rate, among the calculated solids and this network's gases, by rev-vdW-DF2's free energy at 300 °C.", "NiCl2": {"reaction": "NiCl2(g) → NiCl2(s)", "electronic energy, and free energy at 200, 300 and 400 °C with each gas at 1 bar, in eV": {"rev-vdW-DF2": [-2.03, -1.04, -0.84, -0.64], "r²SCAN+rVV10": [-2.61, -1.61, -1.41, -1.22], "optB88-vdW": [-2.18, -1.18, -0.99, -0.79], "RPBE": [-0.91, 0.09, 0.29, 0.48]}, "agreement": "The functionals disagree on the sign at 300 °C, where they differ by up to 1.70 eV, or 193% of its mean size."}, "O2": {"reaction": "2 Ni(s) + O2(g) → 2 NiO(s)", "electronic energy, and free energy at 200, 300 and 400 °C with each gas at 1 bar, in eV": {"rev-vdW-DF2": [-2.99, -2.14, -1.96, -1.79], "r²SCAN+rVV10": [-5.02, -4.16, -3.99, -3.82], "optB88-vdW": [-3.4, -2.54, -2.37, -2.2], "RPBE": [-2.08, -1.22, -1.05, -0.88]}, "agreement": "The functionals agree on the sign at 300 °C, where they differ by up to 2.94 eV, or 126% of its mean size."}, "H2": "none"}, "decomposition_in_the_gas": {"method": "Single points in Gaussian bases in our DFT code, on PBE0-D3(BJ) structures, for the single steps that a search with the learned potential OrbMol-v2 found likeliest. Saddles have transition-state theory's rates, and bonds that break without one a ceiling, from rejoining at every collision. The rates are for 10 Pa of the vapour in 100 Pa of N2, and are forward ones alone, so less is lost where the products rejoin. Surfaces, chains and routes of several steps aren't counted, and can be far faster. Against 5 measured rates of silanes' and aluminium alkyls' eliminations at high pressure, the rates were off by a mean factor of 18.1 in ωB97M-V, 19.8 in PBE0-D3(BJ) and 86.0 in r²SCAN-D4. As free-energy barriers, in ωB97M-V, 8 differences between them of over 0.2 eV (0.68 on average) were 29% off, and 100% had the right sign. So ωB97M-V missed our pass mark (tenfold, with differences under 50% off and 85% right in sign). No transition metal's rate was checked, nor the slowing at low pressure. These rates aren't in the simulation.", "NiCl2": {"fastest_at_400_°C": "NiCl2 → NiCl + Cl", "doubts": ["These are the rates of the route through single NiCl2 alone, and neither the vapour's rate nor a ceiling on it: at 300 °C it's mostly oligomers, which may decompose far faster by themselves."], "log10 of the calculated channels' forward rate per second at 200, 300 and 400 °C": {"ωB97M-V": [-29.8, -21.9, -16.8], "PBE0-D3(BJ)": [-31.4, -23.2, -17.9], "r²SCAN-D4": [-35.1, -26.2, -20.6], "ωB97M(2)": [-28.6, -20.9, -16.0], "CCSD(T)": [-32.5, -24.1, -18.7]}, "notes_on_the_results": {"doubts": ["The splitting of Ni2Cl4 isn't counted as decomposition. In ωB97M-V, under 0.1% of the formula units in 10 Pa are single NiCl2 at 100 °C, and 96.7% at 400 °C. The total lacks their reactions with each other, and the oligomers' own channels."]}}, "O2": {"fastest_at_400_°C": "O2 → 2 O", "log10 of a ceiling on the calculated channels' forward rate per second at 200, 300 and 400 °C": {"ωB97M-V": [-48.3, -38.7, -32.0], "PBE0-D3(BJ)": [-49.1, -39.4, -32.5], "r²SCAN-D4": [-51.4, -41.2, -34.1], "ωB97M(2)": [-47.9, -38.4, -31.7], "CCSD(T)": [-45.8, -36.6, -30.2]}}, "H2": {"fastest_at_400_°C": "H2 → 2 H", "log10 of a ceiling on the calculated channels' forward rate per second at 200, 300 and 400 °C": {"ωB97M-V": [-39.8, -31.6, -25.8], "PBE0-D3(BJ)": [-38.0, -30.1, -24.5], "r²SCAN-D4": [-39.4, -31.3, -25.6], "ωB97M(2)": [-39.8, -31.6, -25.8], "CCSD(T)": [-40.2, -31.9, -26.1]}}}}, "simulated_growth": {"about": "Simulated every 25 °C. Growth is the metal's atoms a nm² in the last cycle, and counts from 0.15. It's unlimited, as in chemical vapour deposition, if it's over 30 or if a dose of the precursor by itself still deposits over a quarter as much after 200 to 1,900 s of it, on the shared steps, which lack any traps or routes that this cycle's add. That deposit may then still be changing, by tenfold or more. What one reactant deposits otherwise is named at about that share, and etching is a net loss of the metal. Such rates assume an endless supply of gas. Self-limited growth needn't be saturated, since the cycle may clear the residues that stop a reactant by itself. A window is where growth is self-limited, the metal's share of the deposit is within 9 at.% of the film's, the precursor doesn't go on depositing with its residues, and no foreign solid is named. One is named only if it's favoured at the end of every dose (in unlimited growth, of the precursor's), among the elements and the incomplete set of compounds, nearly all binary, that were calculated. The face also has to hold over one atom a nm² of each of its foreign elements, even if only in whole ligands, so a solid may be favoured within a window too. Of several, the one that gains most for each of its atoms is named, though another may be more stable. All four functionals put every checked deposition from a halide, a carbonyl or RuO4 too far uphill, by about half of its enthalpy's mean size, so a lack of growth, or etching, may be false even where they agree.", "doubt": "For this halide the functionals may err downhill. rev-vdW-DF2's enthalpy of NiCl2(g) → Ni(s) + Cl2(g) at 25 °C is 0.29 eV, 63% under CCSD(T)'s 0.78 (which uses the metal's measured sublimation), and optB88-vdW's is near it. So their growth, above all by the precursor alone, may be false or begin too cold. With no Hubbard U, rev-vdW-DF2 forms NiO from its elements with a static energy of -1.50 eV, 40% less in size than r²SCAN+rVV10's -2.51, so it may miss an oxide. NiO leaves as fast as its vapour pressure in the model allows at 550 to 650 °C in RPBE. That rate is an upper bound, and the pressure can be several powers of ten off, so any etching, onset or end of growth there is unsure. In rev-vdW-DF2 NiCl2's dose is over 10,000 times its vapour pressure at 50 to 275 °C, so it would probably just condense there. The model doesn't let it, so any growth there may be false.", "rev-vdW-DF2": {"°C": [100, 150, 200, 250, 300, 350, 400], "Ni in a cycle": [1.8, 4.0, 4.1, 4.2, 4.2, 4.5, 6.2], "Ni from the precursor alone": [0.02, 0, 0, 0, 0.053, 0.41, 2.3], "at_50_°C_where_the_cycles_give_no_growth": {"left_on_each_nm2": {"O*": 8.5, "H*": 6.4}, "most_limiting_step": "NiCl* → Ni* + Cl*, in the dose and purge of NiCl2. Its barrier on the bare face is 0.23 eV. Made ten times faster both ways, it raises the growth a few cycles later from 0.016 to 0.044, the most of 11 tried that pile up no residue. Over the last 20 of 200 more cycles the mean growth is 0.044 with that haste, and 0.016 without. It makes a bare adatom, which real growth may not need."}}, "r²SCAN+rVV10": {"outcomes": {"50 °C": "no growth of Ni, with solid NiO favoured", "75 °C": "self-limited growth, with solid NiO favoured", "100 to 650 °C": "self-limited growth"}, "°C": [100, 150, 200, 250, 300, 350, 400], "Ni in a cycle": [1.9, 4.1, 4.4, 4.4, 4.4, 4.4, 4.1], "Ni from the precursor alone": [0.013, 0, 0, 0, 0, 0, 0], "at_50_°C_where_the_cycles_give_no_growth": {"left_on_each_nm2": {"H*": 18, "O*": 8.1}, "most_limiting_step": "H* + O* → OH*, in the dose and purge of H2. Its barrier on the bare face is 1.30 eV. Made ten times faster both ways, it raises the growth a few cycles later from 0.044 to 0.13, the most of 9 tried that pile up no residue. Over the last 20 of 200 more cycles the mean growth is 0.13 with that haste, and 0.044 without."}}, "optB88-vdW": {"outcomes": {"50 °C": "no growth of Ni, with solid NiO favoured", "75 °C": "no growth of Ni", "100 to 400 °C": "self-limited growth", "425 to 650 °C": "unlimited growth"}, "°C": [100, 150, 200, 250, 300, 350, 400], "Ni in a cycle": [1.3, 3.8, 4.1, 4.2, 4.2, 4.3, 4.9], "Ni from the precursor alone": [0.017, 0, 0, 0, 0.028, 0.22, 1.1], "at_75_°C_where_the_cycles_give_no_growth": {"left_on_each_nm2": {"O*": 7.7, "H*": 0.093}, "most_limiting_step": "NiCl* → Ni* + Cl*, in the dose and purge of NiCl2. Its barrier on the bare face is 0.28 eV. Made ten times faster both ways, it raises the growth a few cycles later from 0.14 to 0.41, the most of 12 tried that pile up no residue. Over the last 20 of 200 more cycles the mean growth is 0.41 with that haste, and 0.14 without. It makes a bare adatom, which real growth may not need."}}, "RPBE": {"outcomes": {"50 to 75 °C": "no growth of Ni", "100 to 475 °C": "self-limited growth", "500 to 575 °C": "no growth of Ni", "600 to 650 °C": "etching"}, "°C": [100, 150, 200, 250, 300, 350, 400], "Ni in a cycle": [0.62, 2.3, 3.1, 2.4, 2.4, 2.3, 1.8], "Ni from the precursor alone": [0, 0, 0, 0, 0, 0, 0], "at_75_°C_where_the_cycles_give_no_growth": {"left_on_each_nm2": {"O*": 7.0}, "most_limiting_step": "H* + O* → OH*, in the dose and purge of H2. Its barrier on the bare face is 1.23 eV. Made ten times faster both ways, it raises the growth a few cycles later from 0.018 to 0.41, the most of 7 tried that pile up no residue. Over the last 20 of 200 more cycles the mean growth is 0.41 with that haste, and 0.018 without."}}, "rev-vdW-DF2, if every adsorbate crowds every other": {"50 to 100 °C": "no growth of Ni, with solid NiO favoured", "125 to 375 °C": "self-limited growth", "400 to 650 °C": "unlimited growth"}, "rev-vdW-DF2, if a metal atom can join or leave the film with one halogen, as at a kink": {"50 to 325 °C": "self-limited growth", "350 to 650 °C": "unlimited growth"}}, "one_simulated_cycle": {"about": "Cycle 3 of rev-vdW-DF2's simulation at 225 °C, on each nm². Only the largest amounts are given.", "doses": [{"dose": "NiCl2", "gases_given_off_less_taken_up": {"NiCl2(g)": -1.9, "[NiCl2]2(g)": -1.1}, "left_after_its_purge": {"Cl*": 8.3}}, {"dose": "O2", "gases_given_off_less_taken_up": {"O2(g)": -4.7, "Cl2(g)": 4.1}, "left_after_its_purge": {"O*": 9.5}}, {"dose": "H2", "gases_given_off_less_taken_up": {"H2(g)": -9.5, "H2O(g)": 9.5}, "left_after_its_purge": {}}]}, "simulated_window_up_to_400_°C": {"rev-vdW-DF2": "75 to 375 °C", "r²SCAN+rVV10": "100 to 400 °C", "optB88-vdW": "100 to 400 °C", "RPBE": "100 to 400 °C", "agreement": "All have one, and share 100 to 375 °C.", "rev-vdW-DF2, if every adsorbate crowds every other": "125 to 375 °C", "rev-vdW-DF2, if a metal atom can join or leave the film with one halogen, as at a kink": "50 to 325 °C", "caveat": "Within rev-vdW-DF2's window, a long dose of the precursor by itself favours solid NiCl2. So it would condense at this pressure.", "solids_within_a_cycle": "At 225 °C rev-vdW-DF2 favours solid NiCl2 after NiCl2, by 0.05 eV an atom; and NiO after O2, by 0.45 eV an atom. The model keeps such atoms on top, for another dose to remove, so a real film may be less pure, or that solid.", "self-limited growth, without the window's other conditions": {"rev-vdW-DF2": "75 to 375 °C", "r²SCAN+rVV10": "75 to 400 °C", "optB88-vdW": "100 to 400 °C", "RPBE": "100 to 400 °C"}}}